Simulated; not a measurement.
{"step": "Ru(Me-amd)2(CO)2* → Ru(Me-amd)2(CO)* + CO*", "covered_by": "B*, 38 in the cell, or 23.9 a nm²", "abbreviations": {"Me-amd": "N,N'-dimethylacetamidinate, C4H9N2"}, "face": "Ru(0001)", "about": "Part of a network of reactions for the thermal atomic layer deposition of Ru on itself. The slab was cut from the crystal at rev-vdW-DF2's lattice (a = 2.711, c = 4.276 Å), and is 6.4 Å thick, with its lowest 50% of atoms held. In rev-vdW-DF2's tests of this slab with Cl, CO and an adatom, a finer k-mesh than the energies' moved an energy of adsorption by up to 0.01 eV (0.5%), a wider cell (where the site was the same) by 0.01 eV (0.6%), and more held layers by 0.07 eV (3.3%), where the percentages are of those energies' mean size.", "method": "Plane-wave PAW DFT in our DFT code. rev-vdW-DF2 made the structures and vibrations, from starts that learned potentials proposed, and r²SCAN+rVV10, optB88-vdW and RPBE are single points on those structures. optB88-vdW is close kin to rev-vdW-DF2, so their agreement shows little. RPBE has no dispersion, so it binds large fragments too weakly, to the slab and to each other. A star marks what is adsorbed. Energies are electronic, with no zero-point energy unless they say so. PET-MAD ran with D3 dispersion. The slab is Ru100, with its lowest 50 atoms held, in a cell of 1.59 nm² by 30 Å, with a dipole correction. Its k-mesh is 2×2 shifted for structures and 3×3 shifted for energies, which are extrapolated from a Gaussian smearing of 0.2 eV. Each energy had a search for lower electronic states. rev-vdW-DF2's also tested for a magnet, and the other methods have spin only where it found one. In a bond or a structure the slab's atoms are marked (s) and the layer's (l), and z is from the slab's highest atom under the layer alone. Atoms count as bonded within 1.22 times the sum of their covalent radii plus 0.1 Å, and hollows of different stacking aren't told apart. Wavenumbers are with the slab held still, so by the reduced mass the stretch of a bond to one of its atoms is too low, by up to about half where that atom is much the lighter. The layer is held still too, so the stretch of a heavy atom's bond to one of its light atoms can be several times too low. The layer serves as the surface. Its atoms stay near their places in the lowest arrangement found in which all touch the slab, and none of the slab's moves by over about 1.8 Å. Each energy is taken against that layer alone. Whatever the equation names is added to the whole layer. Whether such a layer would form, or last at a process's temperature, isn't tested here. Each reactant and product is at its lowest found, in a cell of its own with the whole layer. But Ru(Me-amd)2(CO)2* was sought by landing the free molecule, so a lower form may lie behind a barrier. A path may pass through such a form, and the values still count from the given one.", "the_layer_alone_in_rev-vdW-DF2": {"copies_by_their_bonds": {"B to 2 Ru": 17, "B to 3 Ru": 17, "B to 1 Ru": 4}, "contacts_of_bonding_length_between_copies": {"B–B": 65}}, "search": "The learned potential PET-MAD began 18 scans and 40 guesses with the bonds half made, and refined the lowest. DFT tried 2 of its lowest paths, and a lower one may exist. Moves between sites are taken to be faster than the step.", "known_errors": ["Against 15 barriers of small molecules on Ru, Rh, Ir and NiAl, derived from measurements (three are those of functionals that match molecular beams, one of them RPBE), the mean absolute error was 0.41 eV (46% of the mean size) in rev-vdW-DF2, 0.50 (55%) in r²SCAN+rVV10, 0.35 (39%) in optB88-vdW and 0.16 (18%) in RPBE. On average rev-vdW-DF2 put the 7 from the gas 0.56 eV (77%) too low, the 5 splittings on the surface 0.29 eV (31%) too low and the 3 recombinations 0.28 eV (22%) too high. In rev-vdW-DF2, 29 differences between them of over 0.2 eV (0.87 on average) were 58% off, and 86% had the right sign. So rev-vdW-DF2 missed our pass mark (0.2 eV and 25%, with differences under 50% off and 85% right in sign). RPBE met it. Trends between faces are barely tested. No measured case had a halogen, a precursor or a large ligand, or was on Mo or a silicide.", "In all 26 whole reactions that were checked against tabulated enthalpies (of metal halides, carbonyls and RuO₄), all four methods put the way from the gaseous precursor to the film too far uphill, by a mean 1.6 to 1.9 eV a molecule (47% to 57% of the mean size). Their spread doesn't show this error, and how it's shared among the steps is unknown.", "That check is of clean faces. Among spectators only two values were checked, water's binding among O on Ru and CO's barrier to burning among O on Rh (with 0.44 of a layer, against the measured 0.5), and the mean absolute error was 0.18 eV (20% of the mean size) in rev-vdW-DF2, 0.33 (37%) in r²SCAN+rVV10, 0.18 (21%) in optB88-vdW and 0.27 (30%) in RPBE. These are too few for a pass.", "A lower arrangement may exist. A fragment that is no step's reactant has seldom had such a start.", "Of 161 random states and tops on covered faces, a search twice as long from another seed found one lower by over 0.1 eV for 29 (18%), by 1.12 eV at most, and only a higher one for 25. It found one for 1 of the 2 that had none.", "In 14 random cases with no spin in the narrower cells, VASP's r²SCAN+rVV10 gave the saddles' heights over their two ends within 0.008 eV of this program's on average (1.0% of their mean size), and 0.04 eV at worst."], "outcome": "The top is a saddle that was converged on DFT's forces, with a negative curvature along its mode. DFT relaxations from its two sides gave the structures before and after it. Those could stop at 0.05 eV/Å, so either may be a shelf and no true minimum.", "top_above_the_reactants_eV": {"covered": {"rev-vdW-DF2": 2.93, "r²SCAN+rVV10": 3.2, "optB88-vdW": 2.83, "RPBE": 3.7, "range": "0.87 eV, 27% of their mean size (0.37 eV without RPBE)"}, "clean": {"rev-vdW-DF2": 0.25, "r²SCAN+rVV10": 0.33, "optB88-vdW": 0.25, "RPBE": 0.36}}, "top_above_the_free_molecule_eV": {"covered": {"rev-vdW-DF2": 0.01, "r²SCAN+rVV10": 0.07, "optB88-vdW": -0.09, "RPBE": 3.09, "range": "3.18 eV, 390% of their mean size (0.16 eV without RPBE)", "signs": "differ"}, "clean": {"rev-vdW-DF2": -4.47, "r²SCAN+rVV10": -5.19, "optB88-vdW": -4.36, "RPBE": -0.43}}, "rise_of_the_top_from_the_clean_face_eV": {"rev-vdW-DF2": 4.47, "r²SCAN+rVV10": 5.27, "optB88-vdW": 4.26, "RPBE": 3.51, "range": "1.76 eV, 40% of their mean size (1.01 eV without RPBE)", "signs": "agree"}, "rates": {"about": "By transition-state theory, at kT/h over the highest in free energy of the top and the two sides, with no tunnelling, diffusion or count of equivalent paths. Where two fragments meet, a constant is per site, and is to be multiplied by both coverages. The adsorbate's atoms vibrate harmonically on a rigid slab, with imaginary modes and those under 50 cm⁻¹ raised to that, which understates the entropy of what is loosely bound. They leave out the layer's own vibrations and the entropy of its arrangements. The products apart have no energy here, so no rise to them is counted.", "°C": [200, 300, 400], "forward": {"rev-vdW-DF2_zero_point_change_to_the_top_eV": -0.05, "rev-vdW-DF2_prefactor_over_the_top_at_300_°C_per_s": "2.0e+12", "log10_rate_constant_per_s": {"rev-vdW-DF2": [-18.4, -13.0, -9.3], "r²SCAN+rVV10": [-21.2, -15.4, -11.3], "optB88-vdW": [-17.4, -12.2, -8.5], "RPBE": [-26.6, -19.8, -15.0], "range": [9.2, 7.6, 6.5], "range_without_RPBE": [3.8, 3.2, 2.8]}}, "from_the_gas": {"about": "Of an ideal gas that is trapped at every collision, and then either leaves or takes this step, on 15 sites a nm².", "collisions_per_site_and_s_at_10_Pa": [4500.0, 4100.0, 3700.0], "log10_chance_per_collision": {"rev-vdW-DF2": [-10.8, -10.7, -10.6], "r²SCAN+rVV10": [-11.5, -11.3, -11.1], "optB88-vdW": [-9.7, -9.8, -9.8], "RPBE": [-43.6, -37.8, -33.6], "range": [33.9, 28.0, 23.8], "range_without_RPBE": [1.8, 1.5, 1.3]}}}, "in_rev-vdW-DF2": {"apart": {"Ru(Me-amd)2(CO)2*": "N to 1 B; C to 1 B; O to 1 B"}, "along_the_path": {"before": {"eV_against_the_top_on_the_structures_mesh": -0.93, "parting_Ru1–C34_Å": 2.02, "bonded": "C to 1 B; O to 1 B (×2); C to 2 B"}, "top": {"eV_against_the_top_on_the_structures_mesh": 0.0, "parting_Ru1–C34_Å": 3.11, "bonded": "C to 1 B; O to 1 B (×2); C to 2 B"}, "after": {"eV_against_the_top_on_the_structures_mesh": -1.17, "parting_Ru1–C34_Å": 3.98, "bonded": "N to 1 B; C to 1 B; O to 1 B (×2); C to 2 B"}}, "at_the_top": {"bonds_to_the_slab_Å": {"C32–B(l)": [1.61], "O33–B(l)": [1.42], "C34–B(l)": [1.52, 1.53], "O35–B(l)": [1.46]}, "own_bonds_Å": {"Ru1–N6": 2.03, "C2–N6": 1.44, "N6–C7": 1.35, "C7–C8": 1.49, "Ru1–N12": 2.12, "C7–N12": 1.32, "N12–C13": 1.45, "Ru1–N21": 2.06, "C17–N21": 1.45, "Ru1–C22": 2.54, "N21–C22": 1.35, "C22–C23": 1.5, "Ru1–N27": 2.12, "C22–N27": 1.33, "N27–C28": 1.45, "Ru1–C32": 1.84, "C32–O33": 1.36, "C34–O35": 1.4}, "bader_charge_e": -2.99, "bader_charges_e": {"Ru1": 1.12, "C2": 0.37, "N6": -1.1, "C7": 1.02, "C8": 0.01, "N12": -1.13, "C13": 0.35, "C17": 0.35, "N21": -1.09, "C22": 0.98, "C23": 0.01, "N27": -1.11, "C28": 0.35, "C32": -0.09, "O33": -1.29, "C34": -0.85, "O35": -1.24}, "work_function_eV": {"the_layer_alone": 5.3, "with_it": 4.02}, "wavenumbers_cm-1": "41i 36 38 47 57 62 75 80 82 98 102 116 119 132 139 157 159 191 209 222 235 239 244 252 278 285 320 323 333 347 366 420 449 496 533 541 547 553 574 580 588 592 706 781 789 818 892 913 920 963 1000 1004 1027 1041 1054 1072 1074 1079 1086 1113 1117 1135 1140 1187 1198 1342 1344 1365 1375 1391 1394 1411 1413 1419 1422 1425 1427 1428 1436 1439 1441 1447 1447 1462 1479 1508 1531 2884 2889 2893 2896 2934 2936 2941 2948 2958 2958 2993 2998 3006 3008 3032 3040 3046 3049", "structure_Å": "Ru1 0.00 0.00 4.33; C2 -0.91 -2.92 5.29; H3 -1.09 -3.36 4.29; H4 0.10 -3.21 5.60; H5 -1.63 -3.37 5.99; N6 -1.02 -1.48 5.26; C7 -2.17 -0.79 5.40; C8 -3.46 -1.35 5.91; H9 -4.11 -0.55 6.30; H10 -3.99 -1.85 5.08; H11 -3.30 -2.09 6.71; N12 -1.98 0.44 4.95; C13 -2.93 1.51 5.08; H14 -3.79 1.38 4.40; H15 -2.46 2.46 4.82; H16 -3.32 1.59 6.11; C17 2.71 -1.65 4.98; H18 2.67 -1.70 6.09; H19 3.78 -1.63 4.69; H20 2.28 -2.58 4.58; N21 1.99 -0.52 4.46; C22 2.41 0.76 4.58; C23 3.77 1.15 5.06; H24 4.54 0.56 4.54; H25 3.87 0.96 6.14; H26 3.97 2.21 4.88; N27 1.42 1.56 4.20; C28 1.43 3.00 4.36; H29 1.11 3.30 5.38; H30 0.72 3.45 3.65; H31 2.42 3.43 4.17; C32 -0.33 -0.81 2.71; O33 -1.49 -1.52 2.55; C34 -1.28 2.03 2.35; O35 -1.53 3.33 2.77; B(l) 0.70 -0.76 1.47; B(l) -1.74 -2.03 1.25; B(l) -2.46 1.28 1.73; B(l) -0.40 1.73 1.13; B(l) -1.74 3.89 1.44"}}, "notes": ["Ru(Me-amd)2(CO)2* is bound differently on the clean face (Ru to 2 Ru; N to 1 Ru (×3); H to 1 Ru; N to 2 Ru; C to 1 Ru), so the two faces' values are of unlike states.", "Ru(Me-amd)2(CO)2* is taken as it lands from the gas, with no full bond from its Ru to the slab. A form with one may be much lower, and may be the one in which it lands on another face.", "The two faces' tops are bound in unlike ways, so their difference includes a change of path."], "doubts": ["Some of these results are doubtful; see the notes after them."], "notes_on_the_results": {"doubts": ["Ru(Me-amd)2(CO)2* moves an atom of the slab or the layer by 1.32 Å, so it doesn't simply lie on the face as that was cut.", "The top moves an atom of the slab or the layer by 0.93 Å, so it doesn't simply lie on the face as that was cut."]}, "run_times": ["a search for a fragment's layers with the learned potential PET-MAD (138 atoms): 4,874 s on 16 vCPUs (Intel Xeon).", "anneals by molecular dynamics, and relaxations with a learned potential, and not DFT (138 atoms): 39 s on one shared H100.", "relaxations with a learned potential, and not DFT (138 atoms): 2 s on one shared H100.", "rev-vdW-DF2 relaxation of a slab in our DFT code, 5 runs (138 atoms): 167 to 483 s each on 16 vCPUs (AMD EPYC, Intel Xeon).", "rev-vdW-DF2 single point on a slab in our DFT code, with a search for lower electronic states, 2 runs (138 atoms): 164 to 929 s each on 16 vCPUs (AMD EPYC, Intel Xeon).", "a search for a fragment's poses with the learned potential PET-MAD (173 atoms): 2,021 s on 16 vCPUs (AMD EPYC).", "a search for a step's saddles with the learned potential PET-MAD (173 atoms): 3,508 s on 16 vCPUs (Intel Xeon).", "rev-vdW-DF2 search for a saddle and its ends in our DFT code, with the learned potential PET-MAD choosing the steps (173 atoms): 4,379 s on 16 vCPUs (Intel Xeon).", "a run of our DFT code that needed more memory, 2 runs (138 to 173 atoms): 322 to 743 s each on 16 vCPUs (AMD EPYC, Intel Xeon).", "rev-vdW-DF2 single point on a slab in our DFT code, with a search for lower electronic states, 2 runs (138 to 173 atoms): 536 to 705 s each on 32 vCPUs (AMD EPYC, Intel Xeon).", "r²SCAN+rVV10 single point on a slab in our DFT code, with a search for lower electronic states, 2 runs (138 to 173 atoms): 970 to 1,153 s each on 16 vCPUs (Intel Xeon).", "optB88-vdW single point on a slab in our DFT code, with a search for lower electronic states, 2 runs (138 to 173 atoms): 164 to 218 s each on 16 vCPUs (AMD EPYC).", "RPBE single point on a slab in our DFT code, with a search for lower electronic states, 2 runs (138 to 173 atoms): 103 to 189 s each on 16 vCPUs (AMD EPYC).", "rev-vdW-DF2 force constants of an adsorbate by finite differences in our DFT code, 6 runs (173 atoms): 1,762 to 2,898 s each on 16 vCPUs (AMD EPYC, Intel Xeon)."]}